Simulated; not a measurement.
{"subject": "Diffusion of one Zn adatom at a close-packed step of Fe(110)", "series": ["Adatoms at a close-packed step of Fe(110), in which the adatom changes", "Zn adatoms at a close-packed step of metals' bcc (110) faces, in which the substrate's metal changes"], "substrate": "The cell has Fe₈₀ and one adatom, in 9.91 × 10.70 Å at 90°, and is 24.0 Å high. It was cut from the bcc crystal (a = 2.861 Å in RPBE), with close-packed rows along x, and its lowest 40 atoms are held. The slab is the vicinal (5 4 1) face, whose straight steps have no kinks and lie only four or five rows apart. In RPBE the slab's moments of over 0.3 μB are all parallel. The clean slab was relaxed in each semilocal method, also from one random shake, which found nothing lower by over 0.02 eV. No other reconstruction was tried, whatever the real face does.", "method": {"RPBE": "Plane-wave PAW in the DFT code, with a cutoff of 420 eV (the middle of a smooth one), 3 × 3 k-points centred on Γ, Gaussian smearing of 0.15 eV extrapolated to zero, and a dipole correction. Spin is collinear, with a free moment. Each site and saddle is converged to 0.03 eV/Å on DFT's own forces, and each saddle's DFT curvature along its path is negative or nearly zero, unless a doubt says otherwise. Forces had an SCF tolerance of 1e-6 eV an atom, which is looser than the default. Each energy had the default, and the program's search for lower electronic states. In a magnetic slab that search keeps the order of the slab's moments.", "r²SCAN+rVV10": "Converged in the same way at its own lattice constant (-0.2%), with a cutoff of 510 eV. RPBE's points didn't give its barriers, so it had a search of its own, from those paths.", "search": "The learned potential PET-OMat-S v1.0.0, corrected to this case's 35 RPBE points, proposed the structures. From 20 unlike places it found 4 sites and traced 5 paths between sites, and 2 exchanges with one surface atom, of which DFT followed the lowest if it came within about 0.6 eV of the hops. Every energy here is DFT's, but which sites a saddle joins, and the stability of each point in other directions, rest on that corrected potential.", "left_out": "The energies have no zero-point or thermal part, and no spin–orbit coupling. The cell is neutral, and the surface has no defects but those named."}, "known_errors": ["Against 5 measured barriers along steps, r²SCAN+rVV10's median error is 35% (0.27 eV), and against 10 measured Ehrlich–Schwoebel barriers it is 0.15 eV (120% of their mean size), with 0.68 eV the worst. PBEsol's are 39% and 136%, and RPBE's 30% and 98%. Always guessing the median measured value would err by 18% and 0.05 eV (44%), so both miss our marks. It was noticed afterwards that one measured descent probably counts from a trap at the step's brink. Counted so, r²SCAN+rVV10's median error falls to 0.10 eV (85%), which still misses. Real steps have kinks, at which descent can be easier. On flat faces, mostly of metals, r²SCAN+rVV10's barriers have a median error of 26% against 87 measurements, which misses our mark of 20%.", "Against 26 measured adsorption energies of metal atoms, nearly all on metals, r²SCAN+rVV10's median error is 26% (0.53 eV; always guessing the measured median gives 15%), and it binds too strongly in 21. That misses our mark of 10%.", "A harder search from other starts, begun on another potential, was made for 7 random cases of this sort (1 slower one had not ended, and may do worse). It changed none of 27 barriers by over 0.03 eV, and 1 more had a value in only one of the searches. Rearranged structures are only met by chance, and it met one over 0.1 eV below the usual search's lowest in none of those cases.", "In 4 random cases at steps, one more layer with a finer k-mesh and more vacuum changed barriers by a mean of 0.02 eV (4% of their mean size) and at most 0.05 eV, and adsorption energies by a mean of 0.01 eV (1% or less of their mean size) and at most 0.01 eV. It changed one case's Ehrlich–Schwoebel barriers by more, from +0.09 to -0.06 eV by a hop, and from -0.07 to -0.16 by exchange. Wider terraces weren't tried. "], "meanings": "An adsorption energy is from the clean slab and the free atom, and is negative where the atom binds. The terrace's hop runs along the step, between the first and second rows behind the edge's own. A barrier for descending counts from the lowest site at the brink, or from the terrace's if the brink has none. An Ehrlich–Schwoebel barrier is the descent's saddle less that of the terrace's hop. In an exchange the adatom takes the place of an atom of the edge, and pushes it out to the step's foot. Exchange on the terrace and along the foot isn't covered, though on some (100) faces it is the terrace's easier move.", "energies_eV": {"barrier for hopping on the terrace": {"RPBE": 0.093, "r²SCAN+rVV10": 0.145}, "barrier for hopping along the step's foot": {"RPBE": 0.172, "r²SCAN+rVV10": 0.22}, "barrier for descending by a hop": {"RPBE": 0.383, "r²SCAN+rVV10": 0.794}, "Ehrlich–Schwoebel barrier, by a hop": {"RPBE": 0.417, "r²SCAN+rVV10": 0.649}, "barrier for descending by exchange": {"RPBE": 0.378, "r²SCAN+rVV10": 0.592}, "Ehrlich–Schwoebel barrier, by exchange": {"RPBE": 0.412, "r²SCAN+rVV10": 0.447}, "energy at the step's foot, from the terrace": {"RPBE": -0.277, "r²SCAN+rVV10": -0.278}, "adsorption energy at the step's foot": {"RPBE": -1.437, "r²SCAN+rVV10": -2.247}}, "rates_per_second": {"about": "At 25, 100, 250 and 400 °C, for crossing one copy of that saddle from the site that its barrier counts from, by transition-state theory with no tunnelling or recrossing. Every method takes RPBE's prefactors, which treat the adatom alone, on a held slab, as a quantum harmonic oscillator. The prefactors haven't been checked against measurements, and an error of 0.1 eV in a barrier changes a rate 49-fold at 25 °C and 5.6-fold at 400 °C.", "hopping on the terrace": {"prefactor": "1.2e12, 1.2e12, 1.2e12, 1.2e12 (from vibrations of 1.0, 2.3 and 4.3 THz at the site, and 1.9 and 4.4 THz across the saddle)", "RPBE": "3.1e10, 6.5e10, 1.5e11, 2.4e11", "r²SCAN+rVV10": "4.1e9, 1.3e10, 4.7e10, 9.6e10"}, "hopping along the step's foot": {"prefactor": "1.9e12, 1.9e12, 1.9e12, 1.9e12 (from vibrations of 1.9, 3.5 and 4.4 THz at the site, and 3.5 and 4.4 THz across the saddle)", "note": "The barrier is under 3 kT from 400 °C in RPBE. The motion is then no longer by separate hops, and the rate is only a scale.", "RPBE": "2.4e9, 9.2e9, 4.2e10, 9.9e10", "r²SCAN+rVV10": "3.7e8, 2.1e9, 1.5e10, 4.3e10"}, "descending by a hop": {"prefactor": "1.8e12, 1.8e12, 1.8e12, 1.8e12 (from vibrations of 1.2, 2.0 and 4.3 THz at the site, and 1.7 and 3.5 THz across the saddle)", "RPBE": "6.0e5, 1.2e7, 3.6e8, 2.4e9", "r²SCAN+rVV10": "6.7e-2, 3.3e1, 4.0e4, 2.0e6"}, "descending by exchange": {"prefactor": "1.2e12, 1.2e12, 1.2e12, 1.2e12 (assumed to be that for hopping on the terrace, so these rates may be tenfold off or more)", "RPBE": "4.8e5, 9.2e6, 2.7e8, 1.7e9", "r²SCAN+rVV10": "1.2e2, 1.2e4, 2.3e6, 4.3e7"}}, "sites_and_saddles_in_RPBE": {"terrace site": {"nearest_neighbours_A": "1 Fe at 2.49, 1 Fe at 2.52, 1 Fe at 2.73, 1 Fe at 2.83", "distance_beyond_the_edge's_row_A": -3.56, "height_over_the_edge's_row_A": 2.03, "most_displaced_atom_of_the_slab": "Fe, by 0.08 Å", "adatom's_Bader_charge_e": 0.05, "adatom's_Hirshfeld_moment_muB_along_the_top_layer's": 0.03, "change_in_the_work_function_eV": -0.22, "atoms_around_the_adatom_A": "Zn 0.00 0.00 0.00; Fe 0.89 0.75 -2.20; Fe -0.80 -1.64 -1.73; Fe -1.58 0.69 -2.12; Fe 1.67 -1.56 -1.67; Fe 0.04 3.04 -2.50; Fe -3.26 -1.60 -1.67; Fe 0.03 -0.80 -3.93; Fe 3.34 0.73 -2.12; Fe 0.15 -3.88 -1.30"}, "saddle on the terrace": {"energy_over_the_terrace_site_eV": 0.093, "nearest_neighbours_A": "1 Fe at 2.46, 1 Fe at 2.50", "distance_beyond_the_edge's_row_A": -3.53, "height_over_the_edge's_row_A": 2.13, "most_displaced_atom_of_the_slab": "Fe, by 0.07 Å", "adatom's_Bader_charge_e": 0.07, "adatom's_Hirshfeld_moment_muB_along_the_top_layer's": 0.07, "change_in_the_work_function_eV": -0.25, "adatom's_rough_share_of_the_motion_along_the_path": 0.99, "atoms_around_the_adatom_A": "Zn 0.00 0.00 0.00; Fe -0.41 0.72 -2.32; Fe 0.46 -1.60 -1.86; Fe 2.05 0.72 -2.19; Fe -2.00 -1.57 -1.76; Fe -2.88 0.73 -2.23; Fe 2.93 -1.59 -1.79"}, "site at the brink": {"energy_over_the_terrace_site_eV": 0.127, "nearest_neighbours_A": "1 Fe at 2.48, 1 Fe at 2.59, 1 Fe at 2.60", "distance_beyond_the_edge's_row_A": -1.46, "height_over_the_edge's_row_A": 2.07, "most_displaced_atom_of_the_slab": "Fe, by 0.07 Å", "adatom's_Bader_charge_e": 0.04, "adatom's_Hirshfeld_moment_muB_along_the_top_layer's": 0.02, "change_in_the_work_function_eV": -0.17, "atoms_around_the_adatom_A": "Zn 0.00 0.00 0.00; Fe 1.07 0.48 -2.19; Fe -0.51 -1.83 -1.77; Fe -1.42 0.46 -2.13; Fe 1.94 -1.77 -1.72; Fe 0.20 2.76 -2.54; Fe -2.98 -1.80 -1.73; Fe 0.21 -1.05 -3.94; Fe 3.53 0.46 -2.11"}, "saddle of the descent by a hop": {"energy_over_the_terrace_site_eV": 0.51, "nearest_neighbours_A": "1 Fe at 2.54, 1 Fe at 2.60", "distance_beyond_the_edge's_row_A": 1.3, "height_over_the_edge's_row_A": 1.81, "most_displaced_atom_of_the_slab": "Fe, by 0.05 Å", "adatom's_Bader_charge_e": 0.06, "adatom's_Hirshfeld_moment_muB_along_the_top_layer's": 0.14, "change_in_the_work_function_eV": -0.21, "adatom's_rough_share_of_the_motion_along_the_path": 0.99, "atoms_around_the_adatom_A": "Zn 0.00 0.00 0.00; Fe -1.13 0.97 -2.06; Fe 1.34 0.94 -2.02; Fe 0.34 -0.60 -3.70; Fe 0.42 3.24 -2.40; Fe -3.60 0.93 -2.01"}, "saddle of the descent by exchange": {"energy_over_the_terrace_site_eV": 0.505, "nearest_neighbours_A": "1 Fe at 2.51, 1 Fe at 2.53, 1 Fe at 2.57, 1 Fe at 2.70, 1 Fe at 2.98", "distance_beyond_the_edge's_row_A": -0.75, "height_over_the_edge's_row_A": 1.54, "most_displaced_atom_of_the_slab": "Fe, by 1.22 Å, with its neighbours 1 Fe at 2.33, 1 Fe at 2.39, 1 Zn at 2.51, 1 Fe at 2.57, 1 Fe at 2.66 Å", "adatom's_Bader_charge_e": -0.04, "adatom's_Hirshfeld_moment_muB_along_the_top_layer's": 0.0, "change_in_the_work_function_eV": -0.07, "adatom's_rough_share_of_the_motion_along_the_path": 0.32, "atoms_around_the_adatom_A": "Zn 0.00 0.00 0.00; Fe -0.12 -2.22 -1.16; Fe -1.21 1.27 -1.81; Fe 1.30 1.33 -1.77; Fe 2.12 -0.98 -1.36; Fe -2.46 -0.99 -1.35; Fe 0.38 -0.29 -3.44; Fe -2.08 -0.24 -3.60"}, "site at the step's foot": {"energy_over_the_terrace_site_eV": -0.277, "nearest_neighbours_A": "1 Fe at 2.48, 1 Fe at 2.54, 1 Fe at 2.59, 1 Fe at 2.72, 1 Fe at 2.84, 1 Fe at 2.89", "distance_beyond_the_edge's_row_A": 2.38, "height_over_the_edge's_row_A": 0.05, "most_displaced_atom_of_the_slab": "Fe, by 0.10 Å", "adatom's_Bader_charge_e": 0.02, "adatom's_Hirshfeld_moment_muB_along_the_top_layer's": -0.04, "change_in_the_work_function_eV": -0.04, "atoms_around_the_adatom_A": "Zn 0.00 0.00 0.00; Fe 0.69 0.82 -2.24; Fe -0.95 -1.53 -1.79; Fe -0.82 2.41 -0.46; Fe 1.51 -1.47 -1.72; Fe 1.61 2.28 -0.50; Fe -1.80 0.79 -2.12; Fe 3.15 0.80 -2.18; Fe -0.11 -3.78 -1.30; Fe -0.13 -0.71 -3.99; Fe -3.31 2.33 -0.50; Fe -3.42 -1.47 -1.71; Fe -0.10 3.12 -2.68"}, "saddle along the step's foot": {"energy_over_the_terrace_site_eV": -0.106, "nearest_neighbours_A": "1 Fe at 2.46, 1 Fe at 2.51, 1 Fe at 2.55", "distance_beyond_the_edge's_row_A": 2.43, "height_over_the_edge's_row_A": 0.13, "most_displaced_atom_of_the_slab": "Fe, by 0.15 Å", "adatom's_Bader_charge_e": 0.06, "adatom's_Hirshfeld_moment_muB_along_the_top_layer's": -0.01, "change_in_the_work_function_eV": -0.06, "adatom's_rough_share_of_the_motion_along_the_path": 0.96, "atoms_around_the_adatom_A": "Zn 0.00 0.00 0.00; Fe 0.20 -1.51 -1.94; Fe -0.70 0.84 -2.26; Fe 0.32 2.46 -0.59; Fe 1.78 0.83 -2.21; Fe -2.13 2.33 -0.56; Fe -2.26 -1.42 -1.78; Fe 2.65 -1.45 -1.78; Fe 2.79 2.37 -0.55; Fe -3.18 0.84 -2.27; Fe 1.03 -3.74 -1.39"}}, "clean_surface": {"work_function_eV": {"RPBE": 4.31, "r²SCAN+rVV10": 4.61}, "largest_Hirshfeld_moment_of_an_atom_muB": {"RPBE": 3.01, "r²SCAN+rVV10": 3.13}}, "free_atom": {"moment_muB": {"RPBE": 0.0, "r²SCAN+rVV10": 0.0}}, "run_times": ["r²SCAN+rVV10 relaxation of a bulk metal in the DFT code (1 atoms): 10 s on 8 vCPUs (AMD EPYC).", "r²SCAN+rVV10 relaxation of a clean slab (80 atoms): 50 s on one H100.", "RPBE relaxation of a bulk metal in the DFT code (1 atoms): 7 s on 8 vCPUs (AMD EPYC).", "RPBE relaxation of a clean slab, 2 runs (80 atoms): 13 to 34 s each on one H100.", "search for sites and paths on the learned potential PET-OMat-S v1.0.0 (81 atoms): 135 s on 8 vCPUs (AMD EPYC).", "RPBE single points that steer the search in the DFT code, 10 runs (81 atoms): 12 to 22 s each on one H100.", "search for sites and paths on the learned potential PET-OMat-S v1.0.0, corrected to the DFT points so far, 5 runs (81 atoms): 255 to 756 s each on 8 vCPUs (AMD EPYC, Intel Xeon).", "RPBE points that settle a minimum, and its search for lower states, in the DFT code, 3 runs (81 atoms): 29 to 39 s each on one H100.", "RPBE points that settle a saddle, and its search for lower states, in the DFT code, 4 runs (81 atoms): 32 to 36 s each on one H100.", "RPBE single point of a clean slab, with the search for lower states, in the DFT code (80 atoms): 22 s on one H100.", "RPBE states of a free atom in the DFT code (1 atoms): 7 s on 8 vCPUs (AMD EPYC).", "RPBE single points for the adatom's vibrations in the DFT code, 6 runs (81 atoms): 29 to 40 s each on one H100.", "r²SCAN+rVV10 single point of a clean slab, with the search for lower states, in the DFT code (80 atoms): 30 s on one H100.", "r²SCAN+rVV10 states of a free atom in the DFT code (1 atoms): 29 s on 8 vCPUs (AMD EPYC).", "r²SCAN+rVV10 points that settle a minimum, and its search for lower states, in the DFT code, 3 runs (81 atoms): 44 to 81 s each on one H100.", "r²SCAN+rVV10 points that settle a saddle, and its search for lower states, in the DFT code, 4 runs (81 atoms): 47 to 84 s each on one H100.", "r²SCAN+rVV10 single points that steer the search in the DFT code, 3 runs (81 atoms): 17 to 20 s each on one H100."]}